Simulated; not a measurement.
{"series": "ZrO2 with 2 X on cation sites and 1 anion vacancy, in a cell of 32 formula units, as a (001) film at +1% strain", "what_changes": "the element X", "about": "These values are gathered from the members' own records, and the series may have further members that aren't given here. A pair of members is compared in the methods that have both. The methods disagree on it if two put it in opposite orders, each by more than any stated margin, and it's otherwise too close to tell if one is within that margin. Signs are counted likewise. A percentage is null where the mean size is within the margin. Agreement between methods doesn't show that they're right.", "quantities": [{"quantity": "the monoclinic (P2₁/c) phase's energy over that of the polar phase in the film's named orientation, in meV per formula unit", "methods_and_checks": ["DFT, from structures that the learned potential PET-MAD proposed. Each semilocal functional has its own relaxations, and any other method is a single point on those of r²SCAN+rVV10. A film is a bulk cell, strained from its own composition's stress-free polar phase. This phase takes its lowest orientation on that plane in r²SCAN+rVV10, while the polar one that it's set against isn't turned. The other methods mostly keep that orientation, which needn't be their lowest. The nearest checks against measurements follow, for r²SCAN+rVV10. The tetragonal phase's energy over the monoclinic's at 0 K, against the heats of that change in hot HfO2 and ZrO2: 28% too high on 2 values (mark 30%); the change is 98% off. This missed our marks. Whether the dopants with which one lab found a high remanent polarisation (Y, La, Sr, Ba, Nd, Sm and Er) favour polar over monoclinic HfO2, at 6.25%, more than those with a low one (Al, Ga, In, Mg, Co and Ni): 42 of 42 pairs go the right way. This met our marks. The order within either group wasn't tested. Which way HfO2's phases move with more Y, Sr, Ba, Mg or Ce, against experiment: 5 of 6 go the right way. This met our marks. The wrong one is Mg's."], "members": [{"member": "Al", "r²SCAN+rVV10": -28.0, "r²SCAN": -44.8, "PBEsol": -44.6, "LDA": -30.1, "HSE06": -61.6}, {"member": "Y", "r²SCAN+rVV10": -23.7, "r²SCAN": -37.0, "PBEsol": -41.9, "LDA": -30.2, "HSE06": -49.2}, {"member": "La", "r²SCAN+rVV10": -10.4, "r²SCAN": -20.9, "PBEsol": -26.9, "LDA": -16.7, "HSE06": -30.1}, {"member": "Gd", "r²SCAN+rVV10": -21.6, "r²SCAN": -35.0, "PBEsol": -40.0, "LDA": -28.4, "HSE06": -46.6}, {"member": "Ga", "r²SCAN+rVV10": -28.0, "r²SCAN": -45.1, "PBEsol": -44.6, "LDA": -30.0, "HSE06": -61.5}, {"member": "Sc", "r²SCAN+rVV10": -34.1, "r²SCAN": -46.1, "PBEsol": -51.0, "LDA": -40.7, "HSE06": -57.0}], "agreement": {"margin": 2.0, "all methods": {"on_each_member's_sign": {"agree": 6, "disagree": 0}, "on_each_pair's_order": {"agree": 7, "disagree": 2, "too_close_to_tell": 6}}, "r²SCAN against r²SCAN+rVV10": {"on_each_member's_sign": {"agree": 6, "disagree": 0}, "on_each_pair's_order": {"agree": 11, "disagree": 0, "too_close_to_tell": 4}, "mean_difference": -13.8, "mean_absolute_difference_as_percent_of_the_mean_size": 57.0, "mean_absolute_difference_in_changes_between_members_as_percent_of_their_mean_size": 33.5}, "PBEsol against r²SCAN+rVV10": {"on_each_member's_sign": {"agree": 6, "disagree": 0}, "on_each_pair's_order": {"agree": 13, "disagree": 0, "too_close_to_tell": 2}, "mean_difference": -17.2, "mean_absolute_difference_as_percent_of_the_mean_size": 70.8, "mean_absolute_difference_in_changes_between_members_as_percent_of_their_mean_size": 10.3}, "LDA against r²SCAN+rVV10": {"on_each_member's_sign": {"agree": 6, "disagree": 0}, "on_each_pair's_order": {"agree": 9, "disagree": 0, "too_close_to_tell": 6}, "mean_difference": -5.05, "mean_absolute_difference_as_percent_of_the_mean_size": 20.8, "mean_absolute_difference_in_changes_between_members_as_percent_of_their_mean_size": 26.5}, "HSE06 against r²SCAN+rVV10": {"on_each_member's_sign": {"agree": 6, "disagree": 0}, "on_each_pair's_order": {"agree": 12, "disagree": 2, "too_close_to_tell": 1}, "mean_difference": -26.7, "mean_absolute_difference_as_percent_of_the_mean_size": 109.9, "mean_absolute_difference_in_changes_between_members_as_percent_of_their_mean_size": 71.7}}}, {"quantity": "the tetragonal (P4₂/nmc) phase's energy over that of the polar phase in the film's named orientation, in meV per formula unit", "methods_and_checks": ["DFT, from structures that the learned potential PET-MAD proposed. Each semilocal functional has its own relaxations, and any other method is a single point on those of r²SCAN+rVV10. A film is a bulk cell, strained from its own composition's stress-free polar phase. This phase takes its lowest orientation on that plane in r²SCAN+rVV10, while the polar one that it's set against isn't turned. The other methods mostly keep that orientation, which needn't be their lowest. The nearest checks against measurements follow, for r²SCAN+rVV10. The tetragonal phase's energy over the monoclinic's at 0 K, against the heats of that change in hot HfO2 and ZrO2: 28% too high on 2 values (mark 30%); the change is 98% off. This missed our marks. Whether the dopants with which one lab found a high remanent polarisation (Y, La, Sr, Ba, Nd, Sm and Er) favour polar over monoclinic HfO2, at 6.25%, more than those with a low one (Al, Ga, In, Mg, Co and Ni): 42 of 42 pairs go the right way. This met our marks. The order within either group wasn't tested. Which way HfO2's phases move with more Y, Sr, Ba, Mg or Ce, against experiment: 5 of 6 go the right way. This met our marks. The wrong one is Mg's."], "members": [{"member": "Al", "note": "Its own record lists a doubt. The cell that is listed as tetragonal is so only on average. It has distorted with the cell's own period, and only 42% of the Hf and Zr that could have eight bonds keep them. An undistorted tetragonal phase would lie higher. In PBEsol, the tetragonal phase distorted past our own limits for counting it as that phase.", "r²SCAN+rVV10": -0.7, "r²SCAN": -27.2, "LDA": -2.7, "HSE06": -1.6}, {"member": "Y", "note": "Its own record lists a doubt. Of the Hf and Zr that could have eight bonds in the tetragonal cell, fewer keep them in r²SCAN (23%) than in r²SCAN+rVV10 (95%). So that cell has distorted there, and part of the difference between the functionals is one of structure.", "r²SCAN+rVV10": 15.7, "PBEsol": 18.0, "LDA": 8.8, "HSE06": 21.7}, {"member": "La", "note": "No value, as the tetragonal phase distorted past our own limits for counting it as that phase."}, {"member": "Gd", "note": "Its own record lists a doubt. Of the Hf and Zr that could have eight bonds in the tetragonal cell, fewer keep them in r²SCAN (23%) and PBEsol (0%) than in r²SCAN+rVV10 (91%). So that cell has distorted there, and part of the difference between the functionals is one of structure.", "r²SCAN+rVV10": 13.9, "PBEsol": -1.8, "LDA": 6.2, "HSE06": 20.6}, {"member": "Ga", "note": "Its own record lists a doubt. Of the Hf and Zr that could have eight bonds in the tetragonal cell, fewer keep them in r²SCAN (0%) and PBEsol (0%) than in r²SCAN+rVV10 (72%). So that cell has distorted there, and part of the difference between the functionals is one of structure.", "r²SCAN+rVV10": 2.7, "PBEsol": -22.7, "LDA": -1.8, "HSE06": 4.9}, {"member": "Sc", "note": "Its own record lists a doubt. In r²SCAN, the tetragonal phase relaxed to a structure nearer to the monoclinic phase.", "r²SCAN+rVV10": 24.2, "PBEsol": 26.5, "LDA": 18.2, "HSE06": 30.4}]}, {"quantity": "the best-oriented polar phase's energy over that of the polar phase in the film's named orientation, in meV per formula unit", "methods_and_checks": ["DFT, from structures that the learned potential PET-MAD proposed. Each semilocal functional has its own relaxations, and any other method is a single point on those of r²SCAN+rVV10. A film is a bulk cell, strained from its own composition's stress-free polar phase. This phase takes its lowest orientation on that plane in r²SCAN+rVV10, while the polar one that it's set against isn't turned. The other methods mostly keep that orientation, which needn't be their lowest. The nearest checks against measurements follow, for r²SCAN+rVV10. The tetragonal phase's energy over the monoclinic's at 0 K, against the heats of that change in hot HfO2 and ZrO2: 28% too high on 2 values (mark 30%); the change is 98% off. This missed our marks. Whether the dopants with which one lab found a high remanent polarisation (Y, La, Sr, Ba, Nd, Sm and Er) favour polar over monoclinic HfO2, at 6.25%, more than those with a low one (Al, Ga, In, Mg, Co and Ni): 42 of 42 pairs go the right way. This met our marks. The order within either group wasn't tested. Which way HfO2's phases move with more Y, Sr, Ba, Mg or Ce, against experiment: 5 of 6 go the right way. This met our marks. The wrong one is Mg's."], "members": [{"member": "Al", "r²SCAN+rVV10": -4.4, "r²SCAN": -4.4, "PBEsol": -4.1, "LDA": -3.9, "HSE06": -4.9}, {"member": "Y", "r²SCAN+rVV10": -5.3, "r²SCAN": -5.2, "PBEsol": -4.9, "LDA": -4.9, "HSE06": -5.8}, {"member": "La", "r²SCAN+rVV10": -5.3, "r²SCAN": -5.1, "PBEsol": -4.9, "LDA": -5.0, "HSE06": -5.4}, {"member": "Gd", "r²SCAN+rVV10": -5.3, "r²SCAN": -5.2, "PBEsol": -5.0, "LDA": -4.9, "HSE06": -5.8}, {"member": "Ga", "r²SCAN+rVV10": -4.3, "r²SCAN": -4.3, "PBEsol": -4.1, "LDA": -4.0, "HSE06": -4.7}, {"member": "Sc", "r²SCAN+rVV10": -5.3, "r²SCAN": -5.3, "PBEsol": -5.0, "LDA": -4.8, "HSE06": -5.8}], "agreement": {"margin": 2.0, "all methods": {"on_each_member's_sign": {"agree": 6, "disagree": 0}, "on_each_pair's_order": {"agree": 0, "disagree": 0}}, "r²SCAN against r²SCAN+rVV10": {"on_each_member's_sign": {"agree": 6, "disagree": 0}, "on_each_pair's_order": {"agree": 0, "disagree": 0}, "mean_difference": 0.0667, "mean_absolute_difference_as_percent_of_the_mean_size": 1.3, "mean_absolute_difference_in_changes_between_members_as_percent_of_their_mean_size": null}, "PBEsol against r²SCAN+rVV10": {"on_each_member's_sign": {"agree": 6, "disagree": 0}, "on_each_pair's_order": {"agree": 0, "disagree": 0}, "mean_difference": 0.317, "mean_absolute_difference_as_percent_of_the_mean_size": 6.4, "mean_absolute_difference_in_changes_between_members_as_percent_of_their_mean_size": null}, "LDA against r²SCAN+rVV10": {"on_each_member's_sign": {"agree": 6, "disagree": 0}, "on_each_pair's_order": {"agree": 0, "disagree": 0}, "mean_difference": 0.4, "mean_absolute_difference_as_percent_of_the_mean_size": 8.0, "mean_absolute_difference_in_changes_between_members_as_percent_of_their_mean_size": null}, "HSE06 against r²SCAN+rVV10": {"on_each_member's_sign": {"agree": 6, "disagree": 0}, "on_each_pair's_order": {"agree": 0, "disagree": 0}, "mean_difference": -0.417, "mean_absolute_difference_as_percent_of_the_mean_size": 8.4, "mean_absolute_difference_in_changes_between_members_as_percent_of_their_mean_size": null}}}, {"quantity": "the polar phase's gap, in eV", "methods_and_checks": ["DFT, from structures that the learned potential PET-MAD proposed. Each semilocal functional has its own relaxations, and any other method is a single point on those of r²SCAN+rVV10. A film is a bulk cell, strained from its own composition's stress-free polar phase. The gap counts a defect's level. The nearest checks against measurements follow. The HSE06 gap, against a film of Hf0.5Zr0.5O2: 6% too high on 1 value (mark 10%). This met our marks."], "members": [{"member": "Al", "r²SCAN+rVV10": 3.99, "r²SCAN": 4.01, "PBEsol": 3.55, "LDA": 3.56, "HSE06": 5.1}, {"member": "Y", "r²SCAN+rVV10": 3.72, "r²SCAN": 3.8, "PBEsol": 3.34, "LDA": 3.3, "HSE06": 4.82}, {"member": "La", "r²SCAN+rVV10": 3.81, "r²SCAN": 3.86, "PBEsol": 3.37, "LDA": 3.34, "HSE06": 4.87}, {"member": "Gd", "r²SCAN+rVV10": 3.91, "r²SCAN": 3.96, "PBEsol": 3.47, "LDA": 3.46, "HSE06": 5.0}, {"member": "Ga", "r²SCAN+rVV10": 3.97, "r²SCAN": 4.0, "PBEsol": 3.54, "LDA": 3.54, "HSE06": 5.09}, {"member": "Sc", "r²SCAN+rVV10": 3.78, "r²SCAN": 3.86, "PBEsol": 3.41, "LDA": 3.36, "HSE06": 4.92}], "agreement": {"margin": 0.03, "all methods": {"on_each_member's_sign": {"agree": 6, "disagree": 0}, "on_each_pair's_order": {"agree": 12, "disagree": 0, "too_close_to_tell": 3}}, "r²SCAN against r²SCAN+rVV10": {"on_each_member's_sign": {"agree": 6, "disagree": 0}, "on_each_pair's_order": {"agree": 13, "disagree": 0, "too_close_to_tell": 2}, "mean_difference": 0.0517, "mean_absolute_difference_as_percent_of_the_mean_size": 1.3, "mean_absolute_difference_in_changes_between_members_as_percent_of_their_mean_size": 22.3}, "PBEsol against r²SCAN+rVV10": {"on_each_member's_sign": {"agree": 6, "disagree": 0}, "on_each_pair's_order": {"agree": 12, "disagree": 0, "too_close_to_tell": 3}, "mean_difference": -0.417, "mean_absolute_difference_as_percent_of_the_mean_size": 10.8, "mean_absolute_difference_in_changes_between_members_as_percent_of_their_mean_size": 26.7}, "LDA against r²SCAN+rVV10": {"on_each_member's_sign": {"agree": 6, "disagree": 0}, "on_each_pair's_order": {"agree": 13, "disagree": 0, "too_close_to_tell": 2}, "mean_difference": -0.437, "mean_absolute_difference_as_percent_of_the_mean_size": 11.3, "mean_absolute_difference_in_changes_between_members_as_percent_of_their_mean_size": 16.8}, "HSE06 against r²SCAN+rVV10": {"on_each_member's_sign": {"agree": 6, "disagree": 0}, "on_each_pair's_order": {"agree": 13, "disagree": 0, "too_close_to_tell": 2}, "mean_difference": 1.1, "mean_absolute_difference_as_percent_of_the_mean_size": 28.6, "mean_absolute_difference_in_changes_between_members_as_percent_of_their_mean_size": 24.8}}}, {"quantity": "the barrier to uniform reversal by the tetragonal structure, in meV per formula unit", "methods_and_checks": ["DFT, from structures that the learned potential PET-MAD proposed. Each semilocal functional has its own relaxations, and any other method is a single point on those of r²SCAN+rVV10. A film is a bulk cell, strained from its own composition's stress-free polar phase. A barrier is its top over the starting state, so it leaves out the larger climb from any lower structure on the way. Barriers have no measured values. The nearest checks against measurements follow, for r²SCAN+rVV10. The steepest slope of a uniform reversal's energy against its polarisation, on the route where it's least, against the coercive fields along c of (111) HfO2 films with Ce, Y or Zr: 7.7 times as large on 5 values (mark 50%). This missed our marks. Films switch by nuclei and moving walls."], "members": [{"member": "Al", "note": "No value, as the reversed state relaxed to a structure nearer to the tetragonal phase."}, {"member": "Y", "r²SCAN+rVV10": 34.1, "r²SCAN": 33.6, "PBEsol": 34.8, "LDA": 32.5, "HSE06": 34.6}, {"member": "La", "r²SCAN+rVV10": 41.7, "r²SCAN": 39.1, "PBEsol": 39.6, "LDA": 39.2, "HSE06": 37.6}, {"member": "Gd", "r²SCAN+rVV10": 26.7, "r²SCAN": 25.4, "PBEsol": 27.6, "LDA": 26.8, "HSE06": 25.3}, {"member": "Ga", "note": "No value, as the reversed state relaxed to a structure nearer to the tetragonal phase."}, {"member": "Sc", "r²SCAN+rVV10": 32.4, "r²SCAN": 32.6, "PBEsol": 33.9, "LDA": 31.4, "HSE06": 33.2}], "agreement": {"margin": 2.0, "all methods": {"on_each_member's_sign": {"agree": 4, "disagree": 0}, "on_each_pair's_order": {"agree": 5, "disagree": 0, "too_close_to_tell": 1}}, "r²SCAN against r²SCAN+rVV10": {"on_each_member's_sign": {"agree": 4, "disagree": 0}, "on_each_pair's_order": {"agree": 5, "disagree": 0, "too_close_to_tell": 1}, "mean_difference": -1.05, "mean_absolute_difference_as_percent_of_the_mean_size": 3.4, "mean_absolute_difference_in_changes_between_members_as_percent_of_their_mean_size": 19.7}, "PBEsol against r²SCAN+rVV10": {"on_each_member's_sign": {"agree": 4, "disagree": 0}, "on_each_pair's_order": {"agree": 5, "disagree": 0, "too_close_to_tell": 1}, "mean_difference": 0.25, "mean_absolute_difference_as_percent_of_the_mean_size": 3.9, "mean_absolute_difference_in_changes_between_members_as_percent_of_their_mean_size": 23.6}, "LDA against r²SCAN+rVV10": {"on_each_member's_sign": {"agree": 4, "disagree": 0}, "on_each_pair's_order": {"agree": 5, "disagree": 0, "too_close_to_tell": 1}, "mean_difference": -1.25, "mean_absolute_difference_as_percent_of_the_mean_size": 3.9, "mean_absolute_difference_in_changes_between_members_as_percent_of_their_mean_size": 18.0}, "HSE06 against r²SCAN+rVV10": {"on_each_member's_sign": {"agree": 4, "disagree": 0}, "on_each_pair's_order": {"agree": 5, "disagree": 0, "too_close_to_tell": 1}, "mean_difference": -1.05, "mean_absolute_difference_as_percent_of_the_mean_size": 5.0, "mean_absolute_difference_in_changes_between_members_as_percent_of_their_mean_size": 35.5}}}, {"quantity": "the barrier to uniform reversal across the cation planes, in meV per formula unit", "methods_and_checks": ["DFT, from structures that the learned potential PET-MAD proposed. Each semilocal functional has its own relaxations, and any other method is a single point on those of r²SCAN+rVV10. A film is a bulk cell, strained from its own composition's stress-free polar phase. A barrier is its top over the starting state, so it leaves out the larger climb from any lower structure on the way. Barriers have no measured values. The nearest checks against measurements follow, for r²SCAN+rVV10. The steepest slope of a uniform reversal's energy against its polarisation, on the route where it's least, against the coercive fields along c of (111) HfO2 films with Ce, Y or Zr: 7.7 times as large on 5 values (mark 50%). This missed our marks. Films switch by nuclei and moving walls."], "members": [{"member": "Al", "r²SCAN+rVV10": 143.0, "r²SCAN": 160.2, "PBEsol": 140.8, "LDA": 131.0, "HSE06": 179.8}, {"member": "Y", "r²SCAN+rVV10": 137.5, "r²SCAN": 151.9, "PBEsol": 140.5, "LDA": 134.2, "HSE06": 172.7}, {"member": "La", "r²SCAN+rVV10": 129.9, "r²SCAN": 143.9, "PBEsol": 132.2, "LDA": 126.1, "HSE06": 163.0}, {"member": "Gd", "r²SCAN+rVV10": 149.1, "r²SCAN": 164.2, "PBEsol": 151.7, "LDA": 145.0, "HSE06": 186.4}, {"member": "Ga", "r²SCAN+rVV10": 138.0, "r²SCAN": 155.4, "PBEsol": 138.1, "LDA": 128.8, "HSE06": 175.9}, {"member": "Sc", "r²SCAN+rVV10": 136.7, "r²SCAN": 150.1, "PBEsol": 138.6, "LDA": 132.7, "HSE06": 170.3}], "agreement": {"margin": 2.0, "all methods": {"on_each_member's_sign": {"agree": 6, "disagree": 0}, "on_each_pair's_order": {"agree": 10, "disagree": 3, "too_close_to_tell": 2}}, "r²SCAN against r²SCAN+rVV10": {"on_each_member's_sign": {"agree": 6, "disagree": 0}, "on_each_pair's_order": {"agree": 12, "disagree": 0, "too_close_to_tell": 3}, "mean_difference": 15.2, "mean_absolute_difference_as_percent_of_the_mean_size": 11.0, "mean_absolute_difference_in_changes_between_members_as_percent_of_their_mean_size": 26.3}, "PBEsol against r²SCAN+rVV10": {"on_each_member's_sign": {"agree": 6, "disagree": 0}, "on_each_pair's_order": {"agree": 11, "disagree": 0, "too_close_to_tell": 4}, "mean_difference": 1.28, "mean_absolute_difference_as_percent_of_the_mean_size": 1.5, "mean_absolute_difference_in_changes_between_members_as_percent_of_their_mean_size": 29.4}, "LDA against r²SCAN+rVV10": {"on_each_member's_sign": {"agree": 6, "disagree": 0}, "on_each_pair's_order": {"agree": 10, "disagree": 1, "too_close_to_tell": 4}, "mean_difference": -6.07, "mean_absolute_difference_as_percent_of_the_mean_size": 4.4, "mean_absolute_difference_in_changes_between_members_as_percent_of_their_mean_size": 51.8}, "HSE06 against r²SCAN+rVV10": {"on_each_member's_sign": {"agree": 6, "disagree": 0}, "on_each_pair's_order": {"agree": 12, "disagree": 0, "too_close_to_tell": 3}, "mean_difference": 35.7, "mean_absolute_difference_as_percent_of_the_mean_size": 25.6, "mean_absolute_difference_in_changes_between_members_as_percent_of_their_mean_size": 31.8}}}, {"quantity": "the barrier on the lowest free path found, in meV per formula unit", "methods_and_checks": ["DFT, from structures that the learned potential PET-MAD proposed. Each semilocal functional has its own relaxations, and any other method is a single point on those of r²SCAN+rVV10. A film is a bulk cell, strained from its own composition's stress-free polar phase. A barrier is its top over the starting state, so it leaves out the larger climb from any lower structure on the way. On a free path the rows of atoms needn't reverse in step, so its barrier depends on the cell's size. The main method is r²SCAN+rVV10. The other methods have only the saddle that is highest in the main one. Barriers have no measured values. The nearest checks against measurements follow, for r²SCAN+rVV10. The steepest slope of a uniform reversal's energy against its polarisation, on the route where it's least, against the coercive fields along c of (111) HfO2 films with Ce, Y or Zr: 7.7 times as large on 5 values (mark 50%). This missed our marks. Films switch by nuclei and moving walls."], "members": [{"member": "Al", "note": "Not every route had a reversed state to search towards. Its own record lists a doubt. In PET-MAD the free path passes through a structure 24 meV per formula unit below both polar states. The barrier that is given counts from the start, and the climb out of that structure is larger. The structure found as the free path's top lies no higher than an end of its path in PBEsol (12.1 meV per formula unit) and HSE06 (10.1 meV per formula unit), so it's no top there, and isn't given as a barrier.", "r²SCAN+rVV10": 16.7, "r²SCAN": 11.1, "LDA": 19.4}, {"member": "Y", "note": "Its own record lists a doubt. The structure found as the free path's top lies no higher than an end of its path in HSE06 (10.0 meV per formula unit), so it's no top there, and isn't given as a barrier.", "r²SCAN+rVV10": 21.0, "r²SCAN": 15.2, "PBEsol": 18.3, "LDA": 24.9}, {"member": "La", "note": "Its own record lists a doubt. The structure found as the free path's top lies no higher than an end of its path in HSE06 (8.9 meV per formula unit), so it's no top there, and isn't given as a barrier.", "r²SCAN+rVV10": 20.2, "r²SCAN": 13.9, "PBEsol": 16.6, "LDA": 23.3}, {"member": "Gd", "note": "Its own record lists a doubt. In r²SCAN no saddle was found near the free path's top, so it has no value there.", "r²SCAN+rVV10": 17.8, "PBEsol": 19.0, "LDA": 17.5, "HSE06": 17.0}, {"member": "Ga", "note": "Not every route had a reversed state to search towards. Its own record lists a doubt. In r²SCAN no saddle was found near the free path's top, so it has no value there. In PET-MAD the free path passes through a structure 31 meV per formula unit below both polar states. The barrier that is given counts from the start, and the climb out of that structure is larger.", "r²SCAN+rVV10": 18.5, "PBEsol": 18.2, "LDA": 21.6, "HSE06": 13.9}, {"member": "Sc", "note": "Its own record lists a doubt. In PET-MAD the free path passes through a structure 34 meV per formula unit below both polar states. The barrier that is given counts from the start, and the climb out of that structure is larger. On the free path HSE06 has only a point at the r²SCAN+rVV10 top, and is much lower there. Its own top may lie elsewhere on that path and be higher.", "r²SCAN+rVV10": 26.1, "r²SCAN": 20.0, "PBEsol": 22.1, "LDA": 28.7, "HSE06": 15.1}], "agreement": {"margin": 2.0, "all methods": {"on_each_member's_sign": {"agree": 6, "disagree": 0}, "on_each_pair's_order": {"agree": 5, "disagree": 2, "too_close_to_tell": 8}}, "LDA against r²SCAN+rVV10": {"on_each_member's_sign": {"agree": 6, "disagree": 0}, "on_each_pair's_order": {"agree": 10, "disagree": 0, "too_close_to_tell": 5}, "mean_difference": 2.52, "mean_absolute_difference_as_percent_of_the_mean_size": 13.1, "mean_absolute_difference_in_changes_between_members_as_percent_of_their_mean_size": 39.3}, "PBEsol against r²SCAN+rVV10": {"on_each_member's_sign": {"agree": 5, "disagree": 0}, "on_each_pair's_order": {"agree": 4, "disagree": 1, "too_close_to_tell": 5}, "mean_difference": -1.88, "mean_absolute_difference_as_percent_of_the_mean_size": 11.4, "mean_absolute_difference_in_changes_between_members_as_percent_of_their_mean_size": 71.7}, "r²SCAN against r²SCAN+rVV10": {"on_each_member's_sign": {"agree": 4, "disagree": 0}, "on_each_pair's_order": {"agree": 5, "disagree": 0, "too_close_to_tell": 1}, "mean_difference": -5.95, "mean_absolute_difference_as_percent_of_the_mean_size": 28.3, "mean_absolute_difference_in_changes_between_members_as_percent_of_their_mean_size": 8.3}, "HSE06 against r²SCAN+rVV10": {"on_each_member's_sign": {"agree": 3, "disagree": 0}, "on_each_pair's_order": {"agree": 0, "disagree": 0, "too_close_to_tell": 3}, "mean_difference": -5.47, "mean_absolute_difference_as_percent_of_the_mean_size": 26.3, "mean_absolute_difference_in_changes_between_members_as_percent_of_their_mean_size": 122.9}}}, {"quantity": "the polarisation that reverses by the tetragonal structure, in μC/cm²", "methods_and_checks": ["DFT, from structures that the learned potential PET-MAD proposed. Each semilocal functional has its own relaxations, and any other method is a single point on those of r²SCAN+rVV10. A film is a bulk cell, strained from its own composition's stress-free polar phase. The nearest checks against measurements follow, for r²SCAN+rVV10. The polarisation by the tetragonal route, against spontaneous ones inferred from Y-doped HfO2 films: 12% off on 3 values (mark 20%). This met our marks. That polarisation, against √3 times the remanent one of (111) HfO2 films with Ce, Y or Zr: 2.1 times as large on 5 values (mark 20%); the changes are 46% off; 2 of 2 go the right way. This missed our marks. A remanent value counts only the part of a film that is polar and switches."], "members": [{"member": "Al", "note": "No value, as the reversed state relaxed to a structure nearer to the tetragonal phase."}, {"member": "Y", "r²SCAN+rVV10": 44.8, "r²SCAN": 42.6, "PBEsol": 45.8, "LDA": 48.1}, {"member": "La", "r²SCAN+rVV10": 41.8, "r²SCAN": 39.6, "PBEsol": 43.1, "LDA": 44.1}, {"member": "Gd", "r²SCAN+rVV10": 44.7, "r²SCAN": 42.7, "PBEsol": 45.8, "LDA": 47.8}, {"member": "Ga", "note": "No value, as the reversed state relaxed to a structure nearer to the tetragonal phase."}, {"member": "Sc", "r²SCAN+rVV10": 46.3, "r²SCAN": 44.1, "PBEsol": 47.1, "LDA": 49.5}], "agreement": {"margin": 0.3, "all methods": {"on_each_member's_sign": {"agree": 4, "disagree": 0}, "on_each_pair's_order": {"agree": 5, "disagree": 0, "too_close_to_tell": 1}}, "r²SCAN against r²SCAN+rVV10": {"on_each_member's_sign": {"agree": 4, "disagree": 0}, "on_each_pair's_order": {"agree": 5, "disagree": 0, "too_close_to_tell": 1}, "mean_difference": -2.15, "mean_absolute_difference_as_percent_of_the_mean_size": 4.8, "mean_absolute_difference_in_changes_between_members_as_percent_of_their_mean_size": 4.4}, "PBEsol against r²SCAN+rVV10": {"on_each_member's_sign": {"agree": 4, "disagree": 0}, "on_each_pair's_order": {"agree": 5, "disagree": 0, "too_close_to_tell": 1}, "mean_difference": 1.05, "mean_absolute_difference_as_percent_of_the_mean_size": 2.4, "mean_absolute_difference_in_changes_between_members_as_percent_of_their_mean_size": 11.8}, "LDA against r²SCAN+rVV10": {"on_each_member's_sign": {"agree": 4, "disagree": 0}, "on_each_pair's_order": {"agree": 5, "disagree": 0, "too_close_to_tell": 1}, "mean_difference": 2.98, "mean_absolute_difference_as_percent_of_the_mean_size": 6.7, "mean_absolute_difference_in_changes_between_members_as_percent_of_their_mean_size": 22.8}}}, {"quantity": "the polarisation that reverses across the cation planes, in μC/cm²", "methods_and_checks": ["DFT, from structures that the learned potential PET-MAD proposed. Each semilocal functional has its own relaxations, and any other method is a single point on those of r²SCAN+rVV10. A film is a bulk cell, strained from its own composition's stress-free polar phase. The nearest checks against measurements follow, for r²SCAN+rVV10. The polarisation by the tetragonal route, against spontaneous ones inferred from Y-doped HfO2 films: 12% off on 3 values (mark 20%). This met our marks. That polarisation, against √3 times the remanent one of (111) HfO2 films with Ce, Y or Zr: 2.1 times as large on 5 values (mark 20%); the changes are 46% off; 2 of 2 go the right way. This missed our marks. A remanent value counts only the part of a film that is polar and switches."], "members": [{"member": "Al", "r²SCAN+rVV10": 74.9, "r²SCAN": 76.5, "PBEsol": 73.4, "LDA": 72.4}, {"member": "Y", "r²SCAN+rVV10": 67.6, "r²SCAN": 69.3, "PBEsol": 67.3, "LDA": 66.7}, {"member": "La", "r²SCAN+rVV10": 66.8, "r²SCAN": 68.7, "PBEsol": 67.0, "LDA": 66.2}, {"member": "Gd", "r²SCAN+rVV10": 68.4, "r²SCAN": 69.8, "PBEsol": 68.0, "LDA": 67.8}, {"member": "Ga", "r²SCAN+rVV10": 73.0, "r²SCAN": 74.8, "PBEsol": 71.9, "LDA": 71.3}, {"member": "Sc", "r²SCAN+rVV10": 67.5, "r²SCAN": 69.1, "PBEsol": 67.2, "LDA": 66.6}], "agreement": {"margin": 0.3, "all methods": {"on_each_member's_sign": {"agree": 6, "disagree": 0}, "on_each_pair's_order": {"agree": 12, "disagree": 0, "too_close_to_tell": 3}}, "r²SCAN against r²SCAN+rVV10": {"on_each_member's_sign": {"agree": 6, "disagree": 0}, "on_each_pair's_order": {"agree": 14, "disagree": 0, "too_close_to_tell": 1}, "mean_difference": 1.67, "mean_absolute_difference_as_percent_of_the_mean_size": 2.4, "mean_absolute_difference_in_changes_between_members_as_percent_of_their_mean_size": 5.5}, "PBEsol against r²SCAN+rVV10": {"on_each_member's_sign": {"agree": 6, "disagree": 0}, "on_each_pair's_order": {"agree": 12, "disagree": 0, "too_close_to_tell": 3}, "mean_difference": -0.567, "mean_absolute_difference_as_percent_of_the_mean_size": 0.9, "mean_absolute_difference_in_changes_between_members_as_percent_of_their_mean_size": 19.0}, "LDA against r²SCAN+rVV10": {"on_each_member's_sign": {"agree": 6, "disagree": 0}, "on_each_pair's_order": {"agree": 14, "disagree": 0, "too_close_to_tell": 1}, "mean_difference": -1.2, "mean_absolute_difference_as_percent_of_the_mean_size": 1.7, "mean_absolute_difference_in_changes_between_members_as_percent_of_their_mean_size": 22.1}}}]}